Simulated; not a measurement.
{"formula": "In3UBr7", "space_group": "P1", "property": "band gap", "method": {"name": "HSE06, without phonons or spin–orbit coupling", "program": "dft", "known_error": "We have no test on such magnets, and in our tests on four magnetic dioxides of actinides HSE06 missed the measured gap by 0.3 eV on average."}, "notes": ["The least direct gap is taken within one spin.", "Spin–orbit coupling, which is left out, splits the 5f bands of uranium, and may change this gap markedly.", "Coordinates of k are in the reciprocal axes of the conventional cell.", "The remaining notes are on the crystal's structure and ground state.", "The ground state's moments on uranium are the spins alone, without the orbital moments that spin–orbit coupling brings. The real moments on uranium, and their order, may be quite different, or they may vanish.", "An order of f orbitals can distort a crystal far more here than it really does.", "r²SCAN+U can choose the wrong magnetic order, or give one to a crystal that really has none."], "caution": "The crystal's structure or ground state is in some doubt; see the notes after the results.", "structure": {"cell": {"a": 7.191, "b": 7.617, "c": 8.222, "alpha": 108.19, "beta": 106.52, "gamma": 99.62}, "sites": [["In", "1a", 0, 0, 0], ["In", "1a", 0.2208, 0.9073, 0.593], ["In", "1a", 0.5515, 0.6579, 0.019], ["U", "1a", 0.6814, 0.3639, 0.4571], ["Br", "1a", 0.058, 0.5841, 0.7637], ["Br", "1a", 0.3598, 0.9679, 0.2775], ["Br", "1a", 0.3648, 0.3494, 0.1254], ["Br", "1a", 0.5713, 0.6984, 0.5958], ["Br", "1a", 0.6074, 0.2827, 0.7481], ["Br", "1a", 0.9, 0.0957, 0.3849], ["Br", "1a", 0.9018, 0.5387, 0.2804]], "relaxed_in": "r²SCAN+U (U = 1 eV on uranium)", "starting_structure": "a calculated one from the Alexandria database"}, "values": {"band_gap_eV": 1.95, "gap_type": "indirect", "valence_top_at": "Γ", "conduction_bottom_at": "zone-boundary point k = (0.5, 0.5, −0.5)", "least_direct_gap_eV": 2.0, "least_direct_gap_at": "Γ", "band_gap_with_spin_orbit_eV": null, "sizes_of_the_largest_moments_within_atomic_spheres_μB": {"U": 1.95}}, "ground_state": {"method": "r²SCAN+U", "program": "dft", "energy_above_hull_meV_per_atom": 70, "band_gap_eV": 0.98, "band_gap_with_spin_orbit_eV": 0.96, "magnetic_order": "ferromagnetic", "kind_of_order_is_decided_in_this_method": false}, "notes_on_the_results": {"notes": ["Both edges belong to the majority spin.", "HSE06 with spin–orbit coupling isn't set up here for magnets. The change that the coupling makes in r²SCAN+U would leave a gap of 1.94 eV, but what it does to this partly filled shell there needn't hold in HSE06.", "The remaining notes are on the crystal's structure and ground state.", "The crystal's relaxation moved far from the starting structure.", "The crystal's relaxation began in space group Cm with 11 atoms in the primitive cell, and didn't keep that symmetry.", "The magnetic order is undecided, since the lowest states are too close to rank with confidence. The spins lie 7.2 Å or more apart and hardly couple, so they would be paramagnetic at all but the lowest temperatures.", "The gap depends on the order: in r²SCAN+U and on the same k-points, another state, with opposed spins and no net moment, has a gap that is 0.10 eV wider."]}, "run_times": {"this_property": ["HSE06 single point with band energies, 2 runs (11 atoms, 3×3×3 k-mesh, bands at 8 k-points, spin-polarised): 6.3 to 26 min each on 16 vCPUs.", "PBEsol+U single point, 2 runs (11 atoms, 8 k-points, spin-polarised): 20 s to 2.6 min each on 4 vCPUs (Intel Xeon).", "PBEsol+U search for the lowest filling of the orbitals (11 atoms, 8 k-points, spin-polarised, light settings): 2.1 min on 4 vCPUs (Intel Xeon).", "Together these used 9.0 vCPU-hours."]}}